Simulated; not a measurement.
{"formula": "Rb2AgGaF6", "space_group": "Fm-3m", "property": "lattice thermal conductivity", "of": {"temperature_K": 300}, "method": {"name": "the phonons' Boltzmann equation with three-phonon, four-phonon and isotope scattering, and wave-like tunnelling between branches, on forces from r²SCAN", "program": "The DFT code, phono3py 4.13 and FourPhonon 1.3, with our own scripts for the force constants", "known_error": "In our tests near 300 K, some in PBEsol, crystals that were too anharmonic for this method or had imaginary modes came out at 0.3 to 4 times the measured value."}, "notes": ["The crystal is taken as perfectly ordered, and any mixing of its elements on one kind of site, as in a solid solution, would usually lower the conductivity, and greatly if their masses differ widely.", "Wavevectors q are in the reciprocal axes of the conventional cell.", "The remaining notes are on the crystal's structure and ground state.", "r²SCAN puts Cu's and Ag's filled d levels too high, so such a compound's gap is typically 1 to 2 eV too narrow, and can close."], "caution": "Some of these results are doubtful; see the notes after them.", "values": {"conductivity_W_per_m_K": null}, "structure": {"cell": {"a": 8.604}, "sites": [["Rb", "8c", 0.25, 0.25, 0.25], ["Ag", "4a", 0, 0, 0], ["Ga", "4b", 0.5, 0.5, 0.5], ["F", "24e", 0.2794, 0, 0]], "relaxed_in": "r²SCAN", "starting_structure": "a calculated one from the Materials Project"}, "ground_state": {"method": "r²SCAN", "program": "dft", "energy_above_hull_meV_per_atom": 0, "magnetic_order": "none"}, "notes_on_the_results": {"notes": ["The conductivity isn't settled, since at 300 K the calculated widths of its phonons are on average 28.7% of their frequencies, counting none as over 100%, and we trust this perturbation theory only up to 8%. Without four-phonon scattering, whose calculated rates are unsure once they are so high, the mean width would be 5.6%. The fitted force constants give no imaginary phonon.", "The solution itself came to 0.73 W/(m K), as a mean over directions. That and the figures below may be far off, and count as no values. In our tests, crystals that were too anharmonic mostly came out at 0.4 to 0.9 times their measured conductivities, but CuI at 4 times. The force constants were fitted to the forces in 52 randomly displaced supercells, with Born charges found by perturbation theory with r²SCAN.", "The heat capacity is 2.33 MJ/(m³ K). In displacements as large as classical thermal motion's, the cubic forces are 24% of the harmonic ones. The strongest bonds set that figure, which says little of a loosely held atom. Over all the modes, most of which carry little heat, the phonons' widths are on average 28.7% of their frequencies, and would be 5.6% without four-phonon scattering. Four-phonon collisions make 45% of the scattering of those that carry the heat.", "Half of the heat is carried by phonons below 44 cm⁻¹, and nine tenths below 383, in a spectrum that reaches 544 and whose widest gap runs from 171 to 245. Half is carried by free paths of over 1.7 nm, in modes that hold 2.1% of the heat capacity. Half is carried by phonons that are faster than 1.8 km/s, and half by those that live longer than 0.97 ps. These medians follow whichever modes still carry the heat, so more scattering can raise them.", "By frequency, in steps of 50 cm⁻¹ from zero, the shares of the heat are 52, 16, 8, 1, 0, 8, 1, 6 and 4%, with 4% above 450. By branch, counted from the lowest at each wavevector, the first 6 carry 17, 19, 17, 0, 0 and 4%, and the other 24 together 42%.", "These are the 8 modes with the largest shares of the heat on this mesh of 729 wavevectors, each with its number of equivalent wavevectors, its frequency, speed and lifetime, and their joint share: branch 3 at q = (1/9, 1/9, 1/9), ×8, 29 cm⁻¹, 3.9 km/s, 5.0 ps, 10.6%; branch 3 at q = (2/9, 0, 0), ×6, 36 cm⁻¹, 3.9 km/s, 4.1 ps, 6.2%; branch 1 at q = (1/9, 1/9, 1/9), ×8, 16 cm⁻¹, 2.0 km/s, 5.0 ps, 3.0%; branch 2 at q = (1/9, 1/9, 1/9), ×8, 16 cm⁻¹, 2.0 km/s, 5.0 ps, 3.0%; branch 2 at q = (1/3, 1/9, 1/9), ×24, 28 cm⁻¹, 2.0 km/s, 2.4 ps, 2.9%; branch 2 at q = (2/9, 2/9, 0), ×12, 27 cm⁻¹, 2.1 km/s, 3.8 ps, 2.6%; branch 2 at q = (1/3, 1/3, 1/9), ×24, 39 cm⁻¹, 1.8 km/s, 2.3 ps, 2.1%; branch 2 at q = (4/9, 2/9, 0), ×24, 38 cm⁻¹, 1.9 km/s, 2.0 ps, 1.9%. The modes nearest Γ also stand for the longer waves that the mesh misses, so their shares, and those of the lowest frequencies, depend on the mesh. The four-phonon rates are sampled at random, so the lifetime and share of a mode that is scattered mostly that way can be far off.", "It would be 101% higher without four-phonon scattering, the same with one isotope of each element, and the same by relaxation times, which treat every collision as resisting the flow. The rise without four-phonon scattering is more than those collisions' share suggests, partly since it rests on modes with little other scattering, which are sampled coarsely. Tunnelling between modes gives 51% of it, or 0.37 W/(m K), which is left out of the shares of the heat above. Our own correction for the longest sound waves, which phono3py's mesh samples poorly, gives 6% of the conductivity. In grains of 100 nm, whose walls scatter every phonon, it is 0.71 W/(m K), or 97% as much. That includes 0.37 W/(m K) of tunnelling, which was calculated again with the walls' scattering added to the modes' widths. Of the heat in those grains, tunnelling aside, half is carried below 51 cm⁻¹ and nine tenths below 389, and the lowest three branches carry 51%. Tunnelling isn't calculated again for the mean values without four-phonon scattering and with one isotope of each element, but is held at 0.37 W/(m K).", "By the fitted force constants, the lowest optical mode at Γ is 43 cm⁻¹, with 100% of its kinetic energy on F; and the lowest mode of the waves that double the cell, at X, is 48 cm⁻¹, moving the atoms mostly across the wavevector, with 100% of its kinetic energy on F. A mode can be low because its atoms are heavy, so these shares needn't show which atom is held most loosely.", "At 300 K its phonons are strongly damped. Heat then also shifts their frequencies, which is left out, and can change the value by a third or more.", "A separate calculation of its harmonic spectrum, by frozen waves, found no imaginary mode at its own wavevectors."]}, "run_times": {"this_property": ["Drawing of randomly displaced supercells: 1 s on 4 vCPUs (AMD EPYC).", "r²SCAN single point, 46 runs: from 6 s (30 atoms, 4 k-points) to 29 s (40 atoms, 2×2×2 k-mesh) on 4 vCPUs, summing to 12 min.", "r²SCAN single point, 10 runs (50 atoms): from 8 s (12 k-points) to 25 s (2×2×2 k-mesh) on 16 vCPUs, summing to 1.9 min.", "r²SCAN DFPT permittivity and Born charges with their ground state (10 atoms, 4×4×4 k-mesh, further k-points of its own for the field's response): 23 s on 4 vCPUs (Intel Xeon).", "phono3py and FourPhonon, phonon Boltzmann transport with three-phonon scattering and randomly sampled four-phonon processes, after a fit of force constants to given forces (10 atoms, 729 three-phonon q-points): 46 s on 16 vCPUs (AMD EPYC).", "Together these used 92 vCPU-minutes."]}}